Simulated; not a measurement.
{"formula": "TaCr2", "space_group": "Fd-3m", "property": "lattice thermal conductivity", "of": {"temperature_K": 600}, "method": {"name": "the phonons' Boltzmann equation with three-phonon, four-phonon and isotope scattering but none by electrons, and wave-like tunnelling between branches, on forces from r²SCAN", "program": "The DFT code, phono3py 4.13 and FourPhonon 1.3, with our own scripts for the force constants", "known_error": "In our test on six metals, against the lattice's part in published calculations that have the electrons' scattering, three came within 15% and three were about 2 to 4 times too high, and four carbides and nitrides that we checked for their high values were 4 to 9 times too high."}, "notes": ["The conductivity is a mean over directions, for the perfect lattice as it is at 0 K, whether or not that survives to this temperature.", "The force constants were fitted to the forces in 78 randomly displaced supercells, without the long-range forces of Born charges, which need a gap.", "In r²SCAN the crystal has no gap, or one of under 0.1 eV. Heat that electrons carry, which is most of a good metal's, is left out, and so is their scattering of phonons. In our test, InAs, InSb and black phosphorus, whose calculated gaps are under 0.1 eV, came within 13% of their measured conductivities. Cu, TiC and θ-TaN came within 15% of the lattice's part in published calculations that have that scattering, but W was 4 times as high. Al was about 2 to 3.5 times as high as published even without it. TiN, HfN, TaC and NbC, which were checked for their high values, were 4 to 9 times as high as published lattice parts.", "The strongest bonds set the cubic forces' share, which says little of a loosely held atom.", "The carriers' medians are weighted by the heat that each mode carries, and that of the free path needn't be the product of the other two. These medians follow whichever modes still carry the heat, so more scattering can raise them.", "Branches are counted from the lowest at each wavevector.", "The phonons' mesh has 2,197 wavevectors, and a listed mode's share of the heat is that of all its equivalent wavevectors together. The modes nearest Γ also stand for the longer waves that the mesh misses, so their shares, and those of the lowest frequencies, depend on the mesh.", "Tunnelling between branches is in the conductivity, and is left out of the shares of the heat and of the medians. Tunnelling isn't calculated again for any figure in grains, with one isotope or without four-phonon scattering.", "The grains' walls are taken to scatter every phonon.", "The heat capacity and the diffusivity too are the vibrations' alone.", "The supercells' electrons are smeared by 0.2 eV, which weakens any anomaly that comes from the Fermi surface.", "Wavevectors q are in the reciprocal axes of the conventional cell.", "The values leave out spin–orbit coupling.", "The remaining notes are on the crystal's structure and ground state.", "r²SCAN puts the magnetic metals Cr, Fe and Co too low in energy beside many of their compounds, so one that has been made can seem unstable, most of all where that element is among its competing phases."], "caution": "Some of these results are doubtful; see the notes after them.", "values": {"conductivity_W_per_m_K": 18, "isotopically_pure_conductivity_W_per_m_K": 18, "conductivity_in_100_nm_grains_W_per_m_K": 9.9, "lattice_thermal_diffusivity_mm2_per_s": 5.9, "isochoric_heat_capacity_MJ_per_m3_K": 2.96, "heat_carriers": {"median_free_path_nm": 58, "median_speed_km_per_s": 2.6, "median_lifetime_ps": 20, "percent_of_heat_capacity_that_carries_half_the_heat": 1.4}, "frequency_below_which_heat_is_carried_cm-1": {"50%": 68, "90%": 279}, "percent_of_heat_by_frequency_cm-1": {"0 to 50": 36, "50 to 100": 36, "100 to 150": 8, "150 to 200": 1, "200 to 250": 5, "250 to 300": 9, "300 to 350": 4, "over 350": 1}, "percent_of_heat_by_branch": {"1": 27, "2": 26, "3": 24, "4": 1, "5": 1, "6": 1, "7 to 18": 20}, "modes_that_carry_the_most_heat": [{"branch": 3, "at": "q = (1/13, 1/13, 1/13)", "equivalent_wavevectors": 8, "frequency_cm-1": 37, "speed_km_per_s": 5.7, "lifetime_ps": 96, "percent_of_heat": 5.9}, {"branch": 1, "at": "q = (1/13, 1/13, 1/13)", "equivalent_wavevectors": 8, "frequency_cm-1": 17, "speed_km_per_s": 2.7, "lifetime_ps": 300, "percent_of_heat": 4.2}, {"branch": 2, "at": "q = (1/13, 1/13, 1/13)", "equivalent_wavevectors": 8, "frequency_cm-1": 17, "speed_km_per_s": 2.7, "lifetime_ps": 300, "percent_of_heat": 4.2}, {"branch": 3, "at": "q = (2/13, 0, 0)", "equivalent_wavevectors": 6, "frequency_cm-1": 41, "speed_km_per_s": 5.3, "lifetime_ps": 95, "percent_of_heat": 3.7}, {"branch": 3, "at": "q = (3/13, 1/13, 1/13)", "equivalent_wavevectors": 24, "frequency_cm-1": 68, "speed_km_per_s": 4.9, "lifetime_ps": 29, "percent_of_heat": 2.9}, {"branch": 3, "at": "q = (2/13, 2/13, 0)", "equivalent_wavevectors": 12, "frequency_cm-1": 59, "speed_km_per_s": 5.2, "lifetime_ps": 39, "percent_of_heat": 2.4}, {"branch": 1, "at": "q = (3/13, 1/13, 1/13)", "equivalent_wavevectors": 24, "frequency_cm-1": 34, "speed_km_per_s": 2.8, "lifetime_ps": 70, "percent_of_heat": 2.3}, {"branch": 1, "at": "q = (2/13, 2/13, 0)", "equivalent_wavevectors": 12, "frequency_cm-1": 27, "speed_km_per_s": 2.6, "lifetime_ps": 130, "percent_of_heat": 1.9}], "heat_capacity_weighted_anharmonic_linewidth_percent_of_frequency": 0.54, "cubic_forces_at_classical_thermal_displacements_percent_of_harmonic": 11, "four_phonon_percent_of_heat_carrying_phonons_scattering": 4, "tunnelling_percent_of_conductivity": 1}, "structure": {"origin_choice": 2, "cell": {"a": 6.893}, "sites": [["Ta", "8a", 0.125, 0.125, 0.125], ["Cr", "16d", 0.5, 0.5, 0.5]], "relaxed_in": "r²SCAN", "starting_structure": "a calculated one from the Materials Project"}, "ground_state": {"method": "r²SCAN", "program": "dft", "energy_above_hull_meV_per_atom": 60, "magnetic_order": "none"}, "notes_on_the_results": {"notes": ["Its phonons live so long that scattering by electrons, which is left out, may well dominate. So the conductivity may be several times too high, and fall too fast with temperature.", "The conductivity would be 5% higher without four-phonon scattering, and 2% lower in the relaxation-time approximation.", "Our own correction for the longest sound waves, which phono3py's mesh samples poorly, gives 10% of the conductivity.", "A separate calculation of its harmonic spectrum, by frozen waves, found no imaginary mode at its own wavevectors."]}, "run_times": {"this_property": ["Drawing of randomly displaced supercells: 1 s on 4 vCPUs (AMD EPYC).", "r²SCAN single point, 68 runs: from 11 s (18 atoms, 75 k-points) to 36 s (30 atoms, 80 k-points) on 16 vCPUs (AMD EPYC), summing to 22 min.", "r²SCAN single point, 14 runs (18 atoms): from 24 s to 41 s (both of those: 60 k-points) on 4 vCPUs (AMD EPYC), summing to 6.8 min.", "phono3py and FourPhonon, phonon Boltzmann transport with three-phonon scattering and randomly sampled four-phonon processes, after a fit of force constants to given forces (6 atoms, 2,197 three-phonon q-points): 69 s on 16 vCPUs (Intel Xeon).", "Together these used 6.5 vCPU-hours."]}}